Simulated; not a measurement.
{"material": "ZrGe₂ on InGaP₂(110)", "family": "semiconductors under one contact", "design": {"semiconductor": "InGaP2", "face": "(110)", "contact": "ZrGe2"}, "name": "ZrGe₂ on InGaP₂(110)", "semiconductor": "InGaP2", "semiconductor_face": "(110)", "contact": "ZrGe2", "contact_structure": "C49", "contact_space_group": "Cmcm", "spin": "none, so any magnetic order is left out", "terminating_element": null, "segregated_element": null, "method": "Periodic cells of alternating semiconductor and contact, each with two interfaces and its own orientation of the contact, which takes the strain. The learned potential PET-MAD chose each cell's endings and arrangement. Our DFT code then relaxed all but the semiconductor's middle in r²SCAN (PAW, 480 eV). A barrier joins r²SCAN's Fermi level to the bulk's HSE06 band edges through the electrostatic potential in that middle, with spin–orbit coupling in the valence edge. It and the interface energy are means of the cell's two interfaces. The interface energy is against the bulk semiconductor and the strained contact, whose strain energy is the learned potential's, at the chemical potentials given, which are in the middle of any range that is left free, and against the pure element for any added atoms. That with no reservoir has each cell at the potentials that favour it least, of those that the two crystals allow with the difference between the two mixed elements held as given. A relaxation has settled once its forces are under 0.12 eV/Å and the next step promises under 0.03 eV, or once they are under 0.35 eV/Å and two steps have gained under 0.03 eV.", "check_against_measurements": {"summary": "The calculated electron barriers were compared with 84 published values, for cleanly laid metals and a few silicides on 16 semiconductors, and their difference between two semiconductors under one contact was 0.42 eV off (root mean square), or 0.38 eV without two partly finished cases. Diamond, SiC, GaN and ZnO were then set aside, as their barriers had been 0.6 to 1.2 eV off in separate checks of changing the contact, and on the other eleven it was 0.30 eV off, against 0.58 eV for predicting none, with barriers that were 0.16 eV too low on average, and nearly 0.4 eV on ZnS, ZnTe and CdTe. The difference between two contacts on one III–V crystal was worse than predicting none, and so was that between two nitrides or other such compounds on Si or Ge. On Ge, counting a later comparison, six of the seven contacts that were calculated under 0.35 eV measure 0.49 to 0.60. The ordered alloys, InAs, GaSb, AlSb, AlP, BP, BAs, BeTe, CdSe, the polar faces of CdS, compound contacts on any of these but Si and Ge, hole barriers, interface energies and the effect of changing the face are unchecked.", "properties": {"electron barrier": {"bar": "missed, with an error in a change of 0.42 eV, against a bar of 0.40 and 1.50 for predicting no change, once two partly finished cases are counted", "least_change_taken_as_resolved": "0.45 eV"}}, "failed": {"a barrier's change between two contacts on one III–V crystal": "an error in a change of 0.22 eV, against a bar of 0.40 and 0.17 for predicting no change", "a barrier's change between two nitrides or other such compounds on Si or Ge": "an error in a change of 0.36 eV, against a bar of 0.40 and 0.26 for predicting no change"}}, "notes": ["every interface is clean and at 0 K; the search lets the outer 3 to 4 Å of each crystal mix, which for a reactive metal can take up most or all of the contact, as that may be only 11 Å thick", "the search is short and can miss the lowest arrangement, and the barriers have no image lowering or band bending", "the k-mesh is shifted to leave out the zone's centre, so states at a band's very edge aren't sampled; a negative barrier means that the Fermi level lies in the band, and its size is rough", "VASP supplied the band edges' small steps from the k-mesh to the true extrema, and the spin–orbit shift", "the two mixed elements' chemical potentials differ as the energies of formation of InP and GaP do, or as nearly as the contact allows", "InGaP₂ is an ordered crystal, which stands for the alloy with equal parts"], "caution": "Some of these results are doubtful; see the notes after them.", "electron_barrier_eV": 0.59, "hole_barrier_eV": 1.14, "hse06_band_gap_eV": 1.73, "interface_energy_J_per_m2": 0.47, "interface_energy_with_no_reservoir_J_per_m2": 1.27, "values_are": "means over the cells", "cells_without_a_result": 0, "barrier_standard_error_eV": 0.07, "barrier_standard_error_is": "from the 0.14 eV by which such a contact's cells usually scatter", "chemical_potentials_against_the_elements_eV": {"In": -0.35, "Ga": -0.64, "P": -0.35, "Zr": -0.94, "Ge": -0.47}, "cells": [{"contact_face": "(010)", "contact_strains_percent": [5.0, 1.0], "area_angstrom2": 91.5, "formula": "Ga28Ge59In28P57Zr38", "electron_barrier_eV": 0.44, "hole_barrier_eV": 1.29, "interface_energy_J_per_m2": 0.42, "rough_electron_barriers_at_the_semiconductors_upper_and_lower_faces_from_the_field_in_its_middle_eV": [0.27, 0.61], "k_mesh": [4, 2, 1], "largest_force_eV_per_angstrom": 0.069, "relaxation_settled": true, "thickest_mixed_layer_angstrom": 0.0, "contact_atoms": 97, "contact_atoms_over_3.6_angstrom_from_the_semiconductors": 74, "structure_from_the_learned_potential": {"lattice_angstrom": [[8.004, 0.0, 0.0], [0.0, 11.427, 0.0], [1.784, -2.713, 48.761]], "species": ["Zr", "Zr", "Zr", "Zr", "Zr", "Zr", "Ge", "Ge", "Ge", "Ge", "Ge", "Ge", "Ge", "Ge", "Ge", "Ge", "Ge", "Zr", "Zr", "Zr", "Zr", "Zr", "Zr", "P", "P", "P", "P", "P", "Ga", "Ga", "Ga", "Ga", "In", "In", "P", "P", "In", "In", "P", "P", "P", "P", "P", "P", "Ga", "Ga", "Ga", "Ga", "In", "In", "In", "In", "P", "P", "P", "P", "Ga", "P", "Ga", "P", "Ga", "P", "Ga", "P", "P", "In", "P", "In", "P", "In", "P", "In", "Ga", "P", "Ga", "P", "Ga", "P", "Ga", "P", "P", "In", "P", "In", "P", "In", "P", "In", "Ga", "P", "Ga", "P", "Ga", "P", "Ga", "P", "P", "In", "P", "In", "P", "In", "P", "In", "Ga", "P", "Ga", "P", "Ga", "P", "Ga", "P", "P", "P", "P", "P", "In", "In", "In", "In", "Ga", "Ga", "Ga", "Ga", "P", "P", "P", "P", "P", "P", "P", "P", "In", "In", "In", "In", "Zr", "Zr", "Zr", "Zr", "Zr", "Zr", "Zr", "Zr", "Ge", "Ge", "Ge", "Ge", "Ge", "Ge", "Ge", "Ge", "Ge", "Ge", "Ge", "Ge", "Zr", "Zr", "Zr", "Zr", "Zr", "Zr", "Ge", "Ge", "Ge", "Ge", "Ge", "Ge", "Ge", "Ge", "Ge", "Ge", "Ge", "Ge", "Zr", "Zr", "Zr", "Zr", "Zr", "Zr", "Ge", "Ge", "Ge", "Ge", "Ge", "Ge", "Ge", "Ge", "Ge", "Ge", "Ge", "Ge", "Zr", "Zr", "Zr", "Zr", "Zr", "Zr", "Ge", "Ge", "Ge", "Ge", "Ge", "Ge", "Ge", "Ge", "Ge", "Ge", "Ge", "Ge"], "cartesian_positions_angstrom": [[1.967, 10.584, -19.403], [6.07, 10.584, -19.404], [2.022, 6.749, -19.388], [6.011, 6.749, -19.388], [2.019, 2.938, -19.348], [6.017, 2.938, -19.347], [4.018, 4.797, -18.642], [0.017, 8.694, -18.678], [4.02, 8.782, -18.65], [4.02, 1.013, -18.563], [0.016, 4.804, -18.559], [0.017, 1.045, -18.504], [4.019, 6.78, -17.064], [8.022, 6.828, -16.968], [4.022, 2.999, -16.706], [8.024, 2.949, -16.666], [8.022, 10.529, -16.619], [2.136, 8.689, -16.481], [5.903, 8.687, -16.48], [2.163, 0.91, -16.433], [5.873, 0.907, -16.43], [2.011, 5.002, -16.283], [6.028, 5.002, -16.283], [4.018, 10.432, -15.765], [2.033, 7.058, -14.307], [5.997, 7.06, -14.306], [2.027, 1.417, -13.9], [6.002, 1.419, -13.899], [4.016, 5.594, -14.129], [8.018, 5.618, -14.125], [8.015, 0.17, -13.824], [4.013, 11.501, -13.676], [6.014, 8.457, -12.118], [2.011, 8.456, -12.118], [8.015, 10.03, -12.065], [4.013, 10.0, -11.886], [2.005, 2.992, -11.928], [6.023, 2.993, -11.925], [8.016, 4.521, -11.98], [4.014, 4.504, -11.985], [2.005, 7.028, -10.02], [6.015, 7.028, -10.021], [6.014, 1.295, -10.029], [2.006, 1.296, -10.03], [8.011, 11.399, -10.037], [4.008, 11.405, -9.96], [4.009, 5.737, -9.964], [8.012, 5.735, -9.952], [6.01, 2.841, -8.006], [2.002, 2.841, -8.006], [2.002, 8.578, -8.008], [6.011, 8.578, -8.008], [8.009, 10.128, -8.018], [4.006, 4.395, -8.001], [8.009, 4.397, -7.993], [4.007, 10.119, -7.977], [8.004, 0.0, -6.003], [6.003, 7.021, -6.003], [8.004, 5.714, -6.003], [6.003, 1.308, -6.003], [4.002, 0.0, -6.003], [2.001, 7.021, -6.003], [4.002, 5.714, -6.003], [2.001, 1.308, -6.003], [8.004, 10.119, -4.002], [6.003, 8.57, -4.002], [8.004, 4.406, -4.002], [6.003, 2.857, -4.002], [4.002, 10.119, -4.002], [2.001, 8.57, -4.002], [4.002, 4.406, -4.002], [2.001, 2.857, -4.002], [8.004, 0.0, -2.001], [6.003, 7.021, -2.001], [8.004, 5.714, -2.001], [6.003, 1.308, -2.001], [4.002, 0.0, -2.001], [2.001, 7.021, -2.001], [4.002, 5.714, -2.001], [2.001, 1.308, -2.001], [8.004, 10.119, 0.0], [6.003, 8.57, 0.0], [8.004, 4.406, 0.0], [6.003, 2.857, 0.0], [4.002, 10.119, 0.0], [2.001, 8.57, 0.0], [4.002, 4.406, 0.0], [2.001, 2.857, 0.0], [8.004, 0.0, 2.001], [6.003, 7.021, 2.001], [8.004, 5.714, 2.001], [6.003, 1.308, 2.001], [4.002, 0.0, 2.001], [2.001, 7.021, 2.001], [4.002, 5.714, 2.001], [2.001, 1.308, 2.001], [8.004, 10.119, 4.002], [6.003, 8.57, 4.002], [8.004, 4.406, 4.002], [6.003, 2.857, 4.002], [4.002, 10.119, 4.002], [2.001, 8.57, 4.002], [4.002, 4.406, 4.002], [2.001, 2.857, 4.002], [8.004, 0.0, 6.003], [6.003, 7.021, 6.003], [8.004, 5.714, 6.003], [6.003, 1.308, 6.003], [4.002, 0.0, 6.003], [2.001, 7.021, 6.003], [4.002, 5.714, 6.003], [2.001, 1.308, 6.003], [7.996, 4.388, 7.974], [3.994, 4.388, 7.974], [0.016, 10.09, 7.992], [4.018, 10.09, 7.992], [6.015, 8.575, 7.974], [2.013, 8.575, 7.974], [1.998, 2.841, 8.034], [6.0, 2.841, 8.034], [7.941, 5.728, 9.891], [3.939, 5.728, 9.891], [7.998, 11.384, 9.949], [3.996, 11.385, 9.949], [1.998, 1.276, 10.017], [6.0, 1.276, 10.017], [5.94, 7.086, 10.072], [1.938, 7.086, 10.072], [3.964, 4.297, 11.849], [7.966, 4.297, 11.849], [3.911, 10.412, 12.136], [7.913, 10.412, 12.137], [5.91, 8.829, 12.238], [1.908, 8.829, 12.238], [6.965, 1.9, 12.303], [2.963, 1.9, 12.303], [1.94, 5.824, 12.406], [5.942, 5.824, 12.406], [3.808, 4.044, 14.579], [7.81, 4.044, 14.579], [7.802, 11.623, 14.582], [3.799, 11.623, 14.582], [7.82, 7.84, 14.598], [3.818, 7.84, 14.598], [5.768, 2.12, 14.996], [1.766, 2.12, 14.997], [1.817, 5.929, 15.08], [5.819, 5.929, 15.08], [1.812, 9.762, 15.142], [5.814, 9.762, 15.142], [5.795, 4.024, 16.833], [1.793, 4.024, 16.833], [1.808, 7.842, 16.85], [5.81, 7.842, 16.85], [5.792, 11.688, 16.86], [1.79, 11.688, 16.861], [3.801, 5.935, 17.594], [7.803, 5.935, 17.594], [3.8, 9.761, 17.594], [7.802, 9.761, 17.595], [3.779, 2.145, 17.606], [7.781, 2.145, 17.606], [5.799, 5.942, 19.756], [1.797, 5.942, 19.757], [5.798, 9.755, 19.756], [1.796, 9.755, 19.756], [5.794, 2.139, 19.761], [1.792, 2.14, 19.761], [3.799, 4.042, 19.76], [7.801, 4.042, 19.76], [3.801, 7.85, 19.755], [7.803, 7.85, 19.755], [3.798, 11.66, 19.76], [7.8, 11.66, 19.76], [5.797, 4.044, 21.934], [1.795, 4.044, 21.934], [5.799, 7.852, 21.93], [1.797, 7.852, 21.93], [5.797, 11.662, 21.932], [1.795, 11.662, 21.931], [3.799, 5.947, 22.63], [7.8, 5.947, 22.63], [3.799, 9.757, 22.623], [7.8, 9.757, 22.623], [3.797, 2.14, 22.631], [7.8, 2.14, 22.63], [3.802, 4.041, 24.371], [7.803, 4.041, 24.371], [3.803, 7.856, 24.361], [7.803, 7.856, 24.361], [3.803, 11.66, 24.364], [7.803, 11.66, 24.364], [1.8, 5.945, 25.05], [5.802, 5.95, 25.056], [1.8, 9.764, 25.05], [5.802, 9.761, 25.061], [1.8, 2.13, 25.056], [5.802, 2.132, 25.054], [3.803, 5.951, 27.223], [7.8, 5.95, 27.223], [3.799, 9.765, 27.237], [7.805, 9.765, 27.236], [3.801, 2.126, 27.232], [7.802, 2.126, 27.232], [1.802, 4.038, 27.224], [5.804, 4.045, 27.226], [1.802, 7.862, 27.209], [5.804, 7.861, 27.24], [1.802, 11.655, 27.248], [5.804, 11.653, 27.243]]}, "structure_relaxed_in_r2scan": {"lattice_angstrom": [[8.004, 0.0, 0.0], [0.0, 11.427, 0.0], [1.793, -2.641, 48.808]], "species": ["Zr", "Zr", "Zr", "Zr", "Zr", "Zr", "Ge", "Ge", "Ge", "Ge", "Ge", "Ge", "Ge", "Ge", "Ge", "Ge", "Ge", "Zr", "Zr", "Zr", "Zr", "Zr", "Zr", "P", "P", "P", "P", "P", "Ga", "Ga", "Ga", "Ga", "In", "In", "P", "P", "In", "In", "P", "P", "P", "P", "P", "P", "Ga", "Ga", "Ga", "Ga", "In", "In", "In", "In", "P", "P", "P", "P", "Ga", "P", "Ga", "P", "Ga", "P", "Ga", "P", "P", "In", "P", "In", "P", "In", "P", "In", "Ga", "P", "Ga", "P", "Ga", "P", "Ga", "P", "P", "In", "P", "In", "P", "In", "P", "In", "Ga", "P", "Ga", "P", "Ga", "P", "Ga", "P", "P", "In", "P", "In", "P", "In", "P", "In", "Ga", "P", "Ga", "P", "Ga", "P", "Ga", "P", "P", "P", "P", "P", "In", "In", "In", "In", "Ga", "Ga", "Ga", "Ga", "P", "P", "P", "P", "P", "P", "P", "P", "In", "In", "In", "In", "Zr", "Zr", "Zr", "Zr", "Zr", "Zr", "Zr", "Zr", "Ge", "Ge", "Ge", "Ge", "Ge", "Ge", "Ge", "Ge", "Ge", "Ge", "Ge", "Ge", "Zr", "Zr", "Zr", "Zr", "Zr", "Zr", "Ge", "Ge", "Ge", "Ge", "Ge", "Ge", "Ge", "Ge", "Ge", "Ge", "Ge", "Ge", "Zr", "Zr", "Zr", "Zr", "Zr", "Zr", "Ge", "Ge", "Ge", "Ge", "Ge", "Ge", "Ge", "Ge", "Ge", "Ge", "Ge", "Ge", "Zr", "Zr", "Zr", "Zr", "Zr", "Zr", "Ge", "Ge", "Ge", "Ge", "Ge", "Ge", "Ge", "Ge", "Ge", "Ge", "Ge", "Ge"], "cartesian_positions_angstrom": [[1.95, 10.521, -19.449], [6.075, 10.521, -19.449], [2.035, 6.686, -19.407], [5.992, 6.686, -19.407], [2.037, 2.881, -19.394], [5.989, 2.881, -19.394], [4.013, 4.762, -18.685], [0.011, 8.627, -18.74], [4.012, 8.739, -18.622], [4.013, 0.943, -18.609], [0.011, 4.754, -18.626], [0.011, 0.999, -18.583], [4.013, 6.719, -17.059], [8.015, 6.749, -16.995], [4.012, 2.934, -16.809], [8.014, 2.917, -16.732], [8.014, 10.473, -16.747], [2.133, 8.633, -16.449], [5.892, 8.633, -16.449], [2.17, 0.852, -16.47], [5.855, 0.852, -16.469], [1.992, 4.944, -16.254], [6.033, 4.944, -16.254], [4.012, 10.394, -15.791], [2.023, 7.056, -14.268], [6.001, 7.057, -14.269], [2.014, 1.458, -13.94], [6.006, 1.459, -13.94], [4.012, 5.612, -14.097], [8.013, 5.624, -14.093], [8.012, 0.231, -13.766], [4.01, 11.552, -13.72], [6.005, 8.489, -12.123], [2.012, 8.488, -12.123], [8.01, 10.051, -12.045], [4.008, 10.046, -11.922], [2.001, 2.996, -11.938], [6.017, 2.996, -11.937], [8.011, 4.521, -11.957], [4.009, 4.504, -11.962], [2.006, 7.049, -10.02], [6.008, 7.049, -10.02], [6.011, 1.304, -10.035], [2.003, 1.304, -10.035], [8.009, 11.406, -10.033], [4.006, 11.413, -9.974], [4.007, 5.746, -9.959], [8.009, 5.753, -9.953], [6.01, 2.846, -8.016], [2.0, 2.846, -8.016], [2.002, 8.584, -8.011], [6.008, 8.584, -8.011], [8.007, 10.13, -8.007], [4.005, 4.4, -7.99], [8.007, 4.404, -7.989], [4.005, 10.123, -7.976], [8.004, 0.0, -6.003], [6.003, 7.021, -6.003], [8.004, 5.714, -6.003], [6.003, 1.308, -6.003], [4.002, 0.0, -6.003], [2.001, 7.021, -6.003], [4.002, 5.714, -6.003], [2.001, 1.308, -6.003], [8.004, 10.119, -4.002], [6.003, 8.57, -4.002], [8.004, 4.406, -4.002], [6.003, 2.857, -4.002], [4.002, 10.119, -4.002], [2.001, 8.57, -4.002], [4.002, 4.406, -4.002], [2.001, 2.857, -4.002], [8.004, 0.0, -2.001], [6.003, 7.021, -2.001], [8.004, 5.714, -2.001], [6.003, 1.308, -2.001], [4.002, 0.0, -2.001], [2.001, 7.021, -2.001], [4.002, 5.714, -2.001], [2.001, 1.308, -2.001], [8.004, 10.119, 0.0], [6.003, 8.57, 0.0], [8.004, 4.406, 0.0], [6.003, 2.857, 0.0], [4.002, 10.119, 0.0], [2.001, 8.57, 0.0], [4.002, 4.406, 0.0], [2.001, 2.857, 0.0], [8.004, 0.0, 2.001], [6.003, 7.021, 2.001], [8.004, 5.714, 2.001], [6.003, 1.308, 2.001], [4.002, 0.0, 2.001], [2.001, 7.021, 2.001], [4.002, 5.714, 2.001], [2.001, 1.308, 2.001], [8.004, 10.119, 4.002], [6.003, 8.57, 4.002], [8.004, 4.406, 4.002], [6.003, 2.857, 4.002], [4.002, 10.119, 4.002], [2.001, 8.57, 4.002], [4.002, 4.406, 4.002], [2.001, 2.857, 4.002], [8.004, 0.0, 6.003], [6.003, 7.021, 6.003], [8.004, 5.714, 6.003], [6.003, 1.308, 6.003], [4.002, 0.0, 6.003], [2.001, 7.021, 6.003], [4.002, 5.714, 6.003], [2.001, 1.308, 6.003], [7.986, 4.391, 7.97], [3.984, 4.391, 7.97], [-0.008, 10.076, 7.981], [3.994, 10.077, 7.982], [5.993, 8.564, 7.988], [1.991, 8.564, 7.988], [1.989, 2.842, 8.05], [5.991, 2.842, 8.05], [7.927, 5.706, 9.92], [3.925, 5.706, 9.921], [7.958, 11.35, 9.97], [3.956, 11.35, 9.971], [1.957, 1.244, 9.993], [5.959, 1.243, 9.993], [5.925, 7.058, 10.061], [1.923, 7.058, 10.061], [3.937, 4.235, 11.82], [7.94, 4.236, 11.82], [3.94, 10.356, 12.14], [7.942, 10.355, 12.14], [5.931, 8.739, 12.217], [1.93, 8.74, 12.217], [6.703, 1.868, 12.34], [2.696, 1.866, 12.343], [1.92, 5.744, 12.412], [5.921, 5.743, 12.413], [3.842, 4.091, 14.606], [7.843, 4.092, 14.606], [7.841, 11.673, 14.522], [3.839, 11.673, 14.522], [7.847, 7.864, 14.553], [3.845, 7.864, 14.553], [5.798, 2.162, 14.987], [1.796, 2.163, 14.991], [1.842, 5.962, 15.114], [5.844, 5.963, 15.113], [1.84, 9.8, 15.105], [5.842, 9.8, 15.104], [5.824, 4.056, 16.877], [1.822, 4.056, 16.878], [1.834, 7.893, 16.859], [5.836, 7.893, 16.858], [5.822, 11.727, 16.884], [1.82, 11.726, 16.885], [3.827, 5.983, 17.598], [7.828, 5.983, 17.598], [3.826, 9.79, 17.579], [7.827, 9.79, 17.579], [3.823, 2.178, 17.632], [7.826, 2.178, 17.632], [5.818, 5.978, 19.749], [1.816, 5.98, 19.749], [5.815, 9.786, 19.742], [1.813, 9.784, 19.742], [5.811, 2.164, 19.764], [1.809, 2.165, 19.762], [3.813, 4.085, 19.766], [7.816, 4.085, 19.766], [3.816, 7.884, 19.751], [7.817, 7.884, 19.751], [3.813, 11.687, 19.762], [7.817, 11.687, 19.762], [5.812, 4.075, 21.945], [1.81, 4.075, 21.942], [5.814, 7.879, 21.936], [1.812, 7.879, 21.934], [5.813, 11.683, 21.944], [1.812, 11.683, 21.942], [3.812, 5.976, 22.616], [7.813, 5.976, 22.616], [3.813, 9.778, 22.615], [7.814, 9.778, 22.614], [3.811, 2.164, 22.609], [7.814, 2.164, 22.609], [3.804, 4.062, 24.388], [7.81, 4.062, 24.388], [3.808, 7.874, 24.396], [7.808, 7.874, 24.396], [3.806, 11.682, 24.385], [7.81, 11.682, 24.385], [1.806, 5.965, 25.066], [5.808, 5.966, 25.068], [1.806, 9.783, 25.064], [5.808, 9.783, 25.07], [1.805, 2.151, 25.07], [5.807, 2.153, 25.062], [3.81, 5.955, 27.241], [7.802, 5.955, 27.241], [3.799, 9.792, 27.24], [7.812, 9.792, 27.24], [3.804, 2.14, 27.251], [7.808, 2.14, 27.251], [1.804, 4.06, 27.246], [5.806, 4.067, 27.243], [1.804, 7.884, 27.216], [5.806, 7.885, 27.267], [1.804, 11.675, 27.261], [5.806, 11.673, 27.242]]}}, {"contact_face": "(110)", "contact_strains_percent": [1.9, 1.0], "area_angstrom2": 91.5, "formula": "Ga25Ge36In27P57Zr26", "electron_barrier_eV": 0.74, "hole_barrier_eV": 0.99, "interface_energy_J_per_m2": 0.52, "rough_electron_barriers_at_the_semiconductors_upper_and_lower_faces_from_the_field_in_its_middle_eV": [0.91, 0.57], "k_mesh": [4, 2, 1], "largest_force_eV_per_angstrom": 0.066, "relaxation_settled": true, "thickest_mixed_layer_angstrom": 1.0, "contact_atoms": 62, "contact_atoms_over_3.6_angstrom_from_the_semiconductors": 36, "structure_from_the_learned_potential": {"lattice_angstrom": [[8.004, 0.0, 0.0], [0.0, 11.427, 0.0], [-2.567, 4.774, 40.232]], "species": ["Ge", "Ge", "Ge", "Ge", "Ge", "Ge", "Ge", "Ge", "Ge", "Ge", "Ge", "Ge", "Zr", "Zr", "Zr", "Zr", "Zr", "Zr", "P", "P", "P", "P", "Ga", "Zr", "P", "P", "In", "In", "P", "In", "In", "P", "P", "Ga", "Ga", "P", "P", "P", "Ga", "Ga", "In", "In", "In", "P", "In", "P", "P", "P", "Ga", "P", "Ga", "P", "Ga", "P", "Ga", "P", "P", "In", "P", "In", "P", "In", "P", "In", "Ga", "P", "Ga", "P", "Ga", "P", "Ga", "P", "P", "In", "P", "In", "P", "In", "P", "In", "Ga", "P", "Ga", "P", "Ga", "P", "Ga", "P", "P", "In", "P", "In", "P", "In", "P", "In", "Ga", "P", "Ga", "P", "Ga", "P", "Ga", "P", "P", "P", "P", "P", "In", "In", "In", "In", "Ga", "Ga", "Ga", "P", "Ga", "P", "P", "P", "In", "In", "P", "In", "Zr", "P", "P", "P", "P", "Zr", "Zr", "Zr", "Zr", "Zr", "Zr", "Ge", "Ge", "Ge", "Ge", "Ge", "Ge", "Ge", "Ge", "Ge", "Ge", "Ge", "Ge", "Zr", "Zr", "Zr", "Zr", "Zr", "Zr", "Ge", "Ge", "Ge", "Ge", "Ge", "Ge", "Ge", "Ge", "Ge", "Ge", "Ge", "Ge", "Zr", "Zr", "Zr", "Zr", "Zr", "Zr"], "cartesian_positions_angstrom": [[1.251, 10.624, -18.014], [1.326, 6.899, -17.963], [1.34, 2.988, -17.954], [6.355, 4.939, -17.257], [6.336, 1.13, -17.294], [6.294, 8.757, -17.227], [4.611, 6.817, -16.899], [4.689, 3.059, -16.758], [4.542, 10.629, -16.696], [1.745, 4.942, -16.242], [1.863, 0.95, -16.182], [1.711, 8.871, -15.905], [7.612, 6.84, -15.765], [7.688, 3.015, -15.707], [7.539, 10.722, -15.708], [4.308, 8.567, -14.84], [4.53, 1.14, -14.841], [4.147, 5.042, -14.746], [2.378, 2.796, -14.385], [2.131, 6.942, -14.337], [6.961, 1.24, -13.858], [5.919, 6.868, -13.717], [7.511, 5.034, -13.695], [1.413, 0.477, -13.537], [3.908, 10.424, -12.517], [0.122, 10.065, -12.051], [2.071, 8.44, -12.174], [5.917, 2.72, -11.94], [4.077, 4.49, -12.023], [5.976, 8.752, -11.989], [2.032, 3.098, -11.799], [7.887, 4.331, -11.565], [1.985, 1.215, -10.082], [3.986, 11.344, -10.131], [8.007, 11.302, -10.007], [2.069, 7.026, -10.059], [5.992, 1.168, -9.978], [5.978, 7.188, -9.967], [4.084, 5.74, -10.006], [7.97, 5.876, -9.846], [2.011, 2.842, -8.029], [6.008, 2.831, -8.02], [2.022, 8.548, -8.02], [3.969, 10.143, -8.046], [5.979, 8.642, -7.927], [0.027, 10.099, -7.971], [4.021, 4.402, -8.03], [0.002, 4.418, -7.972], [8.004, 0.0, -6.003], [6.003, 7.021, -6.003], [8.004, 5.714, -6.003], [6.003, 1.308, -6.003], [4.002, 0.0, -6.003], [2.001, 7.021, -6.003], [4.002, 5.714, -6.003], [2.001, 1.308, -6.003], [8.004, 10.119, -4.002], [6.003, 8.57, -4.002], [8.004, 4.406, -4.002], [6.003, 2.857, -4.002], [4.002, 10.119, -4.002], [2.001, 8.57, -4.002], [4.002, 4.406, -4.002], [2.001, 2.857, -4.002], [8.004, 0.0, -2.001], [6.003, 7.021, -2.001], [8.004, 5.714, -2.001], [6.003, 1.308, -2.001], [4.002, 0.0, -2.001], [2.001, 7.021, -2.001], [4.002, 5.714, -2.001], [2.001, 1.308, -2.001], [8.004, 10.119, 0.0], [6.003, 8.57, 0.0], [8.004, 4.406, 0.0], [6.003, 2.857, 0.0], [4.002, 10.119, 0.0], [2.001, 8.57, 0.0], [4.002, 4.406, 0.0], [2.001, 2.857, 0.0], [8.004, 0.0, 2.001], [6.003, 7.021, 2.001], [8.004, 5.714, 2.001], [6.003, 1.308, 2.001], [4.002, 0.0, 2.001], [2.001, 7.021, 2.001], [4.002, 5.714, 2.001], [2.001, 1.308, 2.001], [8.004, 10.119, 4.002], [6.003, 8.57, 4.002], [8.004, 4.406, 4.002], [6.003, 2.857, 4.002], [4.002, 10.119, 4.002], [2.001, 8.57, 4.002], [4.002, 4.406, 4.002], [2.001, 2.857, 4.002], [8.004, 0.0, 6.003], [6.003, 7.021, 6.003], [8.004, 5.714, 6.003], [6.003, 1.308, 6.003], [4.002, 0.0, 6.003], [2.001, 7.021, 6.003], [4.002, 5.714, 6.003], [2.001, 1.308, 6.003], [0.039, 10.077, 7.906], [3.969, 10.072, 7.918], [3.975, 4.376, 7.953], [0.024, 4.447, 8.085], [6.011, 2.895, 7.987], [6.014, 8.594, 8.006], [1.973, 2.794, 8.107], [2.03, 8.473, 8.11], [-0.017, 11.446, 9.825], [3.655, 11.367, 9.832], [4.145, 5.684, 9.911], [5.852, 1.21, 9.943], [0.189, 5.84, 10.059], [6.091, 7.063, 10.026], [1.86, 1.416, 10.234], [2.205, 7.083, 10.317], [0.505, 9.43, 11.555], [5.691, 3.813, 11.584], [3.421, 9.985, 11.893], [5.593, 8.448, 12.152], [5.468, 11.642, 12.255], [0.566, 5.373, 12.394], [7.891, 0.323, 12.842], [4.228, 2.223, 13.219], [4.412, 5.932, 13.205], [2.246, 7.546, 13.253], [2.299, 0.311, 13.633], [2.356, 4.043, 13.709], [6.96, 5.823, 14.39], [7.12, 9.734, 14.489], [7.0, 2.105, 14.521], [4.836, 7.765, 14.852], [4.892, 11.524, 15.015], [4.894, 3.981, 15.004], [2.038, 9.657, 15.441], [2.017, 5.932, 15.624], [1.936, 2.116, 15.673], [0.296, 7.77, 15.939], [0.272, 4.031, 16.037], [0.325, 11.597, 16.093], [5.333, 2.037, 16.769], [5.38, 9.693, 16.762], [5.339, 5.955, 16.773], [3.195, 4.001, 17.305], [3.188, 7.828, 17.285], [3.187, 11.587, 17.282], [7.961, 5.909, 18.058], [7.989, 9.683, 18.058], [7.951, 2.104, 18.084], [5.801, 4.002, 18.59], [5.826, 7.81, 18.601], [5.815, 11.568, 18.597], [2.914, 5.908, 19.298], [2.883, 9.715, 19.311], [2.876, 2.078, 19.306], [1.198, 4.006, 19.707], [1.201, 7.786, 19.697], [1.169, 11.617, 19.716], [6.28, 5.872, 20.425], [6.293, 9.721, 20.465], [6.248, 2.095, 20.408], [4.096, 3.988, 20.935], [4.134, 7.814, 20.945], [4.121, 11.618, 20.945], [0.909, 5.894, 21.736], [0.912, 9.676, 21.701], [0.856, 2.122, 21.737]]}, "structure_relaxed_in_r2scan": {"lattice_angstrom": [[8.004, 0.0, 0.0], [0.0, 11.427, 0.0], [-2.505, 4.868, 40.216]], "species": ["Ge", "Ge", "Ge", "Ge", "Ge", "Ge", "Ge", "Ge", "Ge", "Ge", "Ge", "Ge", "Zr", "Zr", "Zr", "Zr", "Zr", "Zr", "P", "P", "P", "P", "Ga", "Zr", "P", "P", "In", "In", "P", "In", "In", "P", "P", "Ga", "Ga", "P", "P", "P", "Ga", "Ga", "In", "In", "In", "P", "In", "P", "P", "P", "Ga", "P", "Ga", "P", "Ga", "P", "Ga", "P", "P", "In", "P", "In", "P", "In", "P", "In", "Ga", "P", "Ga", "P", "Ga", "P", "Ga", "P", "P", "In", "P", "In", "P", "In", "P", "In", "Ga", "P", "Ga", "P", "Ga", "P", "Ga", "P", "P", "In", "P", "In", "P", "In", "P", "In", "Ga", "P", "Ga", "P", "Ga", "P", "Ga", "P", "P", "P", "P", "P", "In", "In", "In", "In", "Ga", "Ga", "Ga", "P", "Ga", "P", "P", "P", "In", "In", "P", "In", "Zr", "P", "P", "P", "P", "Zr", "Zr", "Zr", "Zr", "Zr", "Zr", "Ge", "Ge", "Ge", "Ge", "Ge", "Ge", "Ge", "Ge", "Ge", "Ge", "Ge", "Ge", "Zr", "Zr", "Zr", "Zr", "Zr", "Zr", "Ge", "Ge", "Ge", "Ge", "Ge", "Ge", "Ge", "Ge", "Ge", "Ge", "Ge", "Ge", "Zr", "Zr", "Zr", "Zr", "Zr", "Zr"], "cartesian_positions_angstrom": [[1.255, 10.61, -18.02], [1.299, 6.865, -17.984], [1.312, 2.967, -17.96], [6.344, 4.903, -17.286], [6.312, 1.12, -17.328], [6.291, 8.723, -17.245], [4.595, 6.78, -16.931], [4.641, 3.057, -16.759], [4.578, 10.61, -16.734], [1.717, 4.922, -16.235], [1.85, 0.918, -16.189], [1.671, 8.792, -15.976], [7.566, 6.809, -15.784], [7.658, 2.979, -15.727], [7.542, 10.716, -15.76], [4.262, 8.544, -14.867], [4.462, 1.089, -14.867], [4.111, 5.036, -14.73], [2.362, 2.885, -14.361], [2.124, 6.902, -14.348], [6.895, 1.196, -13.885], [5.882, 6.921, -13.7], [7.407, 5.044, -13.712], [1.344, 0.585, -13.554], [3.898, 10.435, -12.532], [0.151, 10.098, -12.056], [2.07, 8.451, -12.217], [5.906, 2.649, -11.947], [4.149, 4.496, -12.006], [5.992, 8.815, -11.999], [2.052, 3.196, -11.793], [7.845, 4.321, -11.594], [1.983, 1.256, -10.12], [3.97, 11.354, -10.134], [8.028, 11.3, -10.004], [2.08, 7.032, -10.081], [5.996, 1.148, -9.952], [5.998, 7.217, -9.984], [4.112, 5.756, -10.002], [7.978, 5.878, -9.879], [2.014, 2.839, -8.049], [6.011, 2.836, -8.025], [2.022, 8.538, -8.03], [3.963, 10.139, -8.04], [5.981, 8.645, -7.93], [0.032, 10.096, -7.961], [4.024, 4.407, -8.027], [0.005, 4.423, -7.982], [8.004, 0.0, -6.003], [6.003, 7.021, -6.003], [8.004, 5.714, -6.003], [6.003, 1.308, -6.003], [4.002, 0.0, -6.003], [2.001, 7.021, -6.003], [4.002, 5.714, -6.003], [2.001, 1.308, -6.003], [8.004, 10.119, -4.002], [6.003, 8.57, -4.002], [8.004, 4.406, -4.002], [6.003, 2.857, -4.002], [4.002, 10.119, -4.002], [2.001, 8.57, -4.002], [4.002, 4.406, -4.002], [2.001, 2.857, -4.002], [8.004, 0.0, -2.001], [6.003, 7.021, -2.001], [8.004, 5.714, -2.001], [6.003, 1.308, -2.001], [4.002, 0.0, -2.001], [2.001, 7.021, -2.001], [4.002, 5.714, -2.001], [2.001, 1.308, -2.001], [8.004, 10.119, 0.0], [6.003, 8.57, 0.0], [8.004, 4.406, 0.0], [6.003, 2.857, 0.0], [4.002, 10.119, 0.0], [2.001, 8.57, 0.0], [4.002, 4.406, 0.0], [2.001, 2.857, 0.0], [8.004, 0.0, 2.001], [6.003, 7.021, 2.001], [8.004, 5.714, 2.001], [6.003, 1.308, 2.001], [4.002, 0.0, 2.001], [2.001, 7.021, 2.001], [4.002, 5.714, 2.001], [2.001, 1.308, 2.001], [8.004, 10.119, 4.002], [6.003, 8.57, 4.002], [8.004, 4.406, 4.002], [6.003, 2.857, 4.002], [4.002, 10.119, 4.002], [2.001, 8.57, 4.002], [4.002, 4.406, 4.002], [2.001, 2.857, 4.002], [8.004, 0.0, 6.003], [6.003, 7.021, 6.003], [8.004, 5.714, 6.003], [6.003, 1.308, 6.003], [4.002, 0.0, 6.003], [2.001, 7.021, 6.003], [4.002, 5.714, 6.003], [2.001, 1.308, 6.003], [0.056, 10.063, 7.914], [3.945, 10.004, 7.924], [3.951, 4.385, 7.93], [0.015, 4.448, 8.089], [6.003, 2.922, 7.934], [6.038, 8.571, 8.023], [1.955, 2.792, 8.103], [1.996, 8.368, 8.206], [0.02, 11.4, 9.878], [3.636, 11.375, 9.786], [4.173, 5.635, 9.927], [5.853, 1.22, 9.891], [0.114, 5.675, 10.216], [6.086, 7.058, 10.075], [1.886, 1.424, 10.232], [2.157, 6.923, 10.474], [0.515, 9.364, 11.62], [5.52, 3.643, 11.317], [3.442, 10.028, 11.893], [5.634, 8.538, 12.128], [5.494, 11.707, 12.237], [-0.064, 4.412, 12.351], [7.936, 0.38, 12.8], [4.257, 2.319, 13.192], [4.405, 5.931, 13.246], [2.493, 7.822, 13.394], [2.365, 0.336, 13.63], [2.289, 4.085, 13.698], [7.005, 5.921, 14.368], [7.164, 9.828, 14.48], [7.084, 2.254, 14.441], [4.887, 7.902, 14.828], [4.959, 11.59, 14.982], [4.914, 4.092, 14.961], [2.076, 9.748, 15.483], [2.019, 6.012, 15.566], [1.964, 2.192, 15.621], [0.312, 7.861, 15.948], [0.289, 4.112, 16.039], [0.322, 11.696, 16.08], [5.386, 2.124, 16.717], [5.401, 9.749, 16.738], [5.386, 6.006, 16.75], [3.215, 4.079, 17.242], [3.224, 7.878, 17.258], [3.227, 11.674, 17.233], [7.994, 5.98, 18.033], [8.019, 9.755, 18.046], [8.001, 2.182, 18.063], [5.826, 4.08, 18.561], [5.856, 7.871, 18.586], [5.85, 11.661, 18.563], [2.947, 5.967, 19.248], [2.923, 9.785, 19.264], [2.904, 2.153, 19.269], [1.221, 4.075, 19.698], [1.255, 7.855, 19.677], [1.21, 11.685, 19.699], [6.313, 5.958, 20.4], [6.326, 9.772, 20.404], [6.297, 2.15, 20.374], [4.143, 4.055, 20.913], [4.155, 7.879, 20.896], [4.158, 11.686, 20.925], [0.955, 5.963, 21.721], [0.934, 9.746, 21.678], [0.897, 2.172, 21.726]]}}, {"contact_face": "(010)", "contact_strains_percent": [6.1, -0.0], "area_angstrom2": 91.5, "formula": "Ga24Ge60In25P51Zr39", "electron_barrier_eV": 0.53, "hole_barrier_eV": 1.21, "interface_energy_J_per_m2": 0.52, "k_mesh": [4, 2, 1], "largest_force_eV_per_angstrom": 0.045, "relaxation_settled": true, "thickest_mixed_layer_angstrom": 0.4, "contact_atoms": 99, "contact_atoms_over_3.6_angstrom_from_the_semiconductors": 75, "structure_from_the_learned_potential": {"lattice_angstrom": [[8.004, 0.0, 0.0], [0.0, 11.427, 0.0], [3.989, 2.984, 45.654]], "species": ["Zr", "Zr", "Zr", "Zr", "Zr", "Zr", "Ge", "Ge", "Ge", "Ge", "Ge", "Ge", "Ge", "Ge", "Ge", "Ge", "Ge", "Ge", "Zr", "Zr", "Zr", "Zr", "Zr", "Zr", "Zr", "In", "In", "In", "In", "P", "P", "P", "P", "P", "P", "P", "P", "Ga", "Ga", "Ga", "Ga", "In", "In", "In", "In", "P", "P", "P", "P", "Ga", "P", "Ga", "P", "Ga", "P", "Ga", "P", "P", "In", "P", "In", "P", "In", "P", "In", "Ga", "P", "Ga", "P", "Ga", "P", "Ga", "P", "P", "In", "P", "In", "P", "In", "P", "In", "Ga", "P", "Ga", "P", "Ga", "P", "Ga", "P", "P", "In", "P", "In", "P", "In", "P", "In", "Ga", "P", "Ga", "P", "Ga", "P", "Ga", "P", "P", "P", "P", "P", "In", "In", "In", "In", "Ga", "Ga", "Ga", "Ga", "P", "P", "P", "In", "P", "P", "Zr", "Zr", "P", "P", "Zr", "Zr", "Zr", "Zr", "Zr", "Zr", "Ge", "Ge", "Ge", "Ge", "Ge", "Ge", "Ge", "Ge", "Ge", "Ge", "Ge", "Ge", "Zr", "Zr", "Zr", "Zr", "Zr", "Zr", "Ge", "Ge", "Ge", "Ge", "Ge", "Ge", "Ge", "Ge", "Ge", "Ge", "Ge", "Ge", "Zr", "Zr", "Zr", "Zr", "Zr", "Zr", "Ge", "Ge", "Ge", "Ge", "Ge", "Ge", "Ge", "Ge", "Ge", "Ge", "Ge", "Ge", "Zr", "Zr", "Zr", "Zr", "Zr", "Zr", "Ge", "Ge", "Ge", "Ge", "Ge", "Ge", "Ge", "Ge", "Ge", "Ge", "Ge", "Ge"], "cartesian_positions_angstrom": [[2.0, 5.93, -17.556], [6.002, 5.937, -17.549], [2.0, 2.103, -17.505], [2.002, 9.704, -17.493], [6.002, 2.072, -17.49], [6.002, 9.739, -17.48], [3.999, 4.027, -16.817], [0.007, 4.027, -16.816], [3.999, 7.818, -16.758], [0.006, 7.818, -16.758], [0.068, 0.198, -16.671], [3.937, 0.199, -16.67], [6.009, 4.056, -15.135], [2.007, 4.059, -15.093], [6.01, 0.207, -14.998], [6.007, 7.809, -14.941], [2.006, 7.787, -14.82], [2.007, 0.268, -14.712], [4.026, 2.188, -14.54], [7.995, 2.188, -14.537], [4.013, 5.886, -14.531], [8.005, 5.887, -14.531], [0.028, 9.741, -14.477], [3.987, 9.744, -14.477], [6.018, 11.51, -12.322], [6.02, 8.207, -12.181], [2.017, 8.367, -12.167], [2.007, 2.812, -12.196], [6.008, 3.12, -12.184], [0.081, 4.581, -12.158], [3.928, 4.581, -12.159], [4.046, 9.987, -11.781], [7.986, 9.987, -11.777], [2.013, 1.365, -10.053], [2.007, 6.997, -10.036], [6.013, 1.358, -10.035], [6.01, 6.922, -10.008], [0.024, 5.652, -10.03], [3.989, 5.653, -10.032], [3.956, 11.453, -9.884], [0.069, 11.456, -9.882], [6.008, 8.535, -8.041], [2.006, 8.558, -8.023], [2.007, 2.844, -7.996], [6.008, 2.903, -7.963], [3.987, 4.405, -8.016], [0.027, 4.404, -8.014], [4.018, 10.1, -7.971], [7.999, 10.101, -7.971], [8.004, 0.0, -6.003], [6.003, 7.021, -6.003], [8.004, 5.714, -6.003], [6.003, 1.308, -6.003], [4.002, 0.0, -6.003], [2.001, 7.021, -6.003], [4.002, 5.714, -6.003], [2.001, 1.308, -6.003], [8.004, 10.119, -4.002], [6.003, 8.57, -4.002], [8.004, 4.406, -4.002], [6.003, 2.857, -4.002], [4.002, 10.119, -4.002], [2.001, 8.57, -4.002], [4.002, 4.406, -4.002], [2.001, 2.857, -4.002], [8.004, 0.0, -2.001], [6.003, 7.021, -2.001], [8.004, 5.714, -2.001], [6.003, 1.308, -2.001], [4.002, 0.0, -2.001], [2.001, 7.021, -2.001], [4.002, 5.714, -2.001], [2.001, 1.308, -2.001], [8.004, 10.119, 0.0], [6.003, 8.57, 0.0], [8.004, 4.406, 0.0], [6.003, 2.857, 0.0], [4.002, 10.119, 0.0], [2.001, 8.57, 0.0], [4.002, 4.406, 0.0], [2.001, 2.857, 0.0], [8.004, 0.0, 2.001], [6.003, 7.021, 2.001], [8.004, 5.714, 2.001], [6.003, 1.308, 2.001], [4.002, 0.0, 2.001], [2.001, 7.021, 2.001], [4.002, 5.714, 2.001], [2.001, 1.308, 2.001], [8.004, 10.119, 4.002], [6.003, 8.57, 4.002], [8.004, 4.406, 4.002], [6.003, 2.857, 4.002], [4.002, 10.119, 4.002], [2.001, 8.57, 4.002], [4.002, 4.406, 4.002], [2.001, 2.857, 4.002], [8.004, 0.0, 6.003], [6.003, 7.021, 6.003], [8.004, 5.714, 6.003], [6.003, 1.308, 6.003], [4.002, 0.0, 6.003], [2.001, 7.021, 6.003], [4.002, 5.714, 6.003], [2.001, 1.308, 6.003], [4.017, 4.26, 7.93], [7.994, 10.143, 7.889], [7.95, 4.349, 7.936], [3.987, 10.11, 7.949], [1.953, 8.542, 8.052], [6.003, 8.554, 8.123], [1.961, 2.764, 8.097], [5.996, 2.684, 8.119], [4.442, 5.934, 9.567], [7.871, 5.72, 9.873], [7.984, 11.24, 9.958], [3.952, 11.197, 10.046], [6.82, 7.797, 10.522], [1.951, 1.203, 10.427], [5.958, 1.168, 10.442], [2.467, 7.484, 10.562], [1.877, 4.85, 10.932], [5.929, 4.738, 11.001], [3.89, 3.118, 11.108], [7.94, 3.05, 11.221], [0.113, 9.329, 11.349], [3.941, 9.451, 11.622], [6.068, 8.81, 13.092], [1.929, 8.888, 13.308], [5.96, 1.298, 13.314], [1.947, 1.29, 13.314], [1.977, 5.028, 13.458], [5.936, 4.985, 13.51], [3.988, 10.806, 13.687], [7.95, 10.832, 13.718], [3.99, 6.95, 13.765], [3.942, 3.099, 13.784], [7.978, 6.898, 13.789], [7.97, 3.124, 13.871], [5.98, 10.805, 15.519], [5.988, 7.03, 15.559], [1.984, 10.822, 15.539], [1.982, 7.018, 15.584], [1.992, 3.155, 15.626], [5.962, 3.143, 15.64], [3.992, 8.926, 16.281], [7.973, 8.916, 16.305], [7.98, 1.281, 16.336], [7.983, 5.08, 16.354], [3.974, 5.096, 16.356], [3.976, 1.284, 16.354], [5.982, 1.268, 18.493], [5.979, 8.904, 18.472], [5.98, 5.094, 18.484], [1.977, 1.276, 18.494], [1.982, 8.903, 18.467], [1.978, 5.089, 18.487], [3.987, 3.181, 18.521], [3.984, 10.799, 18.501], [3.986, 7.011, 18.491], [7.985, 3.18, 18.518], [7.99, 10.801, 18.5], [7.988, 7.005, 18.495], [5.982, 3.185, 20.679], [5.981, 10.8, 20.676], [5.98, 7.0, 20.668], [1.978, 3.185, 20.683], [1.979, 10.8, 20.672], [1.981, 7.001, 20.664], [3.982, 1.28, 21.388], [3.982, 8.9, 21.391], [3.982, 5.094, 21.388], [7.985, 1.28, 21.39], [7.986, 8.899, 21.387], [7.985, 5.094, 21.387], [5.988, 1.288, 23.087], [5.989, 8.901, 23.084], [5.989, 5.09, 23.085], [1.987, 1.287, 23.088], [1.986, 8.902, 23.088], [1.986, 5.089, 23.086], [3.986, 10.814, 23.796], [3.985, 6.99, 23.802], [3.986, 3.185, 23.81], [7.991, 10.814, 23.795], [7.991, 6.99, 23.801], [7.99, 3.185, 23.81], [5.988, 10.819, 25.952], [5.988, 6.993, 25.957], [5.988, 3.178, 25.978], [1.986, 10.823, 25.959], [1.986, 6.991, 25.966], [1.986, 3.179, 25.986], [3.99, 1.286, 26.006], [3.993, 8.908, 25.971], [3.989, 5.086, 26.0], [7.993, 1.286, 26.006], [7.991, 8.908, 25.971], [7.994, 5.086, 26.0]]}, "structure_relaxed_in_r2scan": {"lattice_angstrom": [[8.004, 0.0, 0.0], [0.0, 11.427, 0.0], [3.992, 3.202, 45.632]], "species": ["Zr", "Zr", "Zr", "Zr", "Zr", "Zr", "Ge", "Ge", "Ge", "Ge", "Ge", "Ge", "Ge", "Ge", "Ge", "Ge", "Ge", "Ge", "Zr", "Zr", "Zr", "Zr", "Zr", "Zr", "Zr", "In", "In", "In", "In", "P", "P", "P", "P", "P", "P", "P", "P", "Ga", "Ga", "Ga", "Ga", "In", "In", "In", "In", "P", "P", "P", "P", "Ga", "P", "Ga", "P", "Ga", "P", "Ga", "P", "P", "In", "P", "In", "P", "In", "P", "In", "Ga", "P", "Ga", "P", "Ga", "P", "Ga", "P", "P", "In", "P", "In", "P", "In", "P", "In", "Ga", "P", "Ga", "P", "Ga", "P", "Ga", "P", "P", "In", "P", "In", "P", "In", "P", "In", "Ga", "P", "Ga", "P", "Ga", "P", "Ga", "P", "P", "P", "P", "P", "In", "In", "In", "In", "Ga", "Ga", "Ga", "Ga", "P", "P", "P", "In", "P", "P", "Zr", "Zr", "P", "P", "Zr", "Zr", "Zr", "Zr", "Zr", "Zr", "Ge", "Ge", "Ge", "Ge", "Ge", "Ge", "Ge", "Ge", "Ge", "Ge", "Ge", "Ge", "Zr", "Zr", "Zr", "Zr", "Zr", "Zr", "Ge", "Ge", "Ge", "Ge", "Ge", "Ge", "Ge", "Ge", "Ge", "Ge", "Ge", "Ge", "Zr", "Zr", "Zr", "Zr", "Zr", "Zr", "Ge", "Ge", "Ge", "Ge", "Ge", "Ge", "Ge", "Ge", "Ge", "Ge", "Ge", "Ge", "Zr", "Zr", "Zr", "Zr", "Zr", "Zr", "Ge", "Ge", "Ge", "Ge", "Ge", "Ge", "Ge", "Ge", "Ge", "Ge", "Ge", "Ge"], "cartesian_positions_angstrom": [[2.0, 5.774, -17.576], [6.002, 5.773, -17.585], [1.999, 1.962, -17.496], [2.0, 9.566, -17.494], [6.001, 1.941, -17.504], [6.002, 9.603, -17.512], [4.0, 3.881, -16.928], [-0.0, 3.881, -16.928], [4.005, 7.676, -16.807], [-0.007, 7.676, -16.808], [0.03, 0.032, -16.727], [3.969, 0.032, -16.726], [6.003, 3.935, -15.18], [2.001, 3.935, -15.09], [6.003, 0.093, -15.042], [6.003, 7.661, -14.806], [2.001, 7.665, -14.769], [2.002, 0.153, -14.574], [4.009, 2.051, -14.578], [7.997, 2.05, -14.579], [3.989, 5.758, -14.593], [8.017, 5.758, -14.593], [0.007, 9.63, -14.424], [3.997, 9.629, -14.423], [6.004, 11.546, -12.367], [6.008, 8.309, -12.117], [2.004, 8.468, -12.165], [2.001, 2.69, -12.205], [6.004, 3.092, -12.246], [0.102, 4.534, -12.191], [3.901, 4.534, -12.191], [4.046, 10.041, -11.734], [7.966, 10.044, -11.735], [2.001, 1.354, -9.995], [2.001, 7.004, -10.094], [6.003, 1.355, -10.019], [6.004, 6.905, -10.048], [0.029, 5.637, -10.09], [3.974, 5.637, -10.091], [3.962, 11.467, -9.842], [0.04, 11.467, -9.842], [6.003, 8.519, -8.069], [2.001, 8.535, -8.057], [2.002, 2.871, -7.99], [6.003, 2.912, -7.975], [3.988, 4.425, -8.017], [0.015, 4.424, -8.017], [4.009, 10.081, -7.947], [7.997, 10.08, -7.947], [8.004, 0.0, -6.003], [6.003, 7.021, -6.003], [8.004, 5.714, -6.003], [6.003, 1.308, -6.003], [4.002, 0.0, -6.003], [2.001, 7.021, -6.003], [4.002, 5.714, -6.003], [2.001, 1.308, -6.003], [8.004, 10.119, -4.002], [6.003, 8.57, -4.002], [8.004, 4.406, -4.002], [6.003, 2.857, -4.002], [4.002, 10.119, -4.002], [2.001, 8.57, -4.002], [4.002, 4.406, -4.002], [2.001, 2.857, -4.002], [8.004, 0.0, -2.001], [6.003, 7.021, -2.001], [8.004, 5.714, -2.001], [6.003, 1.308, -2.001], [4.002, 0.0, -2.001], [2.001, 7.021, -2.001], [4.002, 5.714, -2.001], [2.001, 1.308, -2.001], [8.004, 10.119, 0.0], [6.003, 8.57, 0.0], [8.004, 4.406, 0.0], [6.003, 2.857, 0.0], [4.002, 10.119, 0.0], [2.001, 8.57, 0.0], [4.002, 4.406, 0.0], [2.001, 2.857, 0.0], [8.004, 0.0, 2.001], [6.003, 7.021, 2.001], [8.004, 5.714, 2.001], [6.003, 1.308, 2.001], [4.002, 0.0, 2.001], [2.001, 7.021, 2.001], [4.002, 5.714, 2.001], [2.001, 1.308, 2.001], [8.004, 10.119, 4.002], [6.003, 8.57, 4.002], [8.004, 4.406, 4.002], [6.003, 2.857, 4.002], [4.002, 10.119, 4.002], [2.001, 8.57, 4.002], [4.002, 4.406, 4.002], [2.001, 2.857, 4.002], [8.004, 0.0, 6.003], [6.003, 7.021, 6.003], [8.004, 5.714, 6.003], [6.003, 1.308, 6.003], [4.002, 0.0, 6.003], [2.001, 7.021, 6.003], [4.002, 5.714, 6.003], [2.001, 1.308, 6.003], [4.015, 4.28, 7.935], [7.986, 10.155, 7.903], [7.985, 4.355, 7.958], [3.94, 10.086, 7.918], [1.906, 8.483, 8.108], [5.985, 8.584, 8.132], [1.976, 2.765, 8.104], [6.006, 2.736, 8.102], [4.361, 6.015, 9.548], [8.019, 5.945, 9.755], [7.971, 11.297, 9.963], [3.96, 11.25, 9.966], [6.794, 7.87, 10.549], [1.968, 1.269, 10.404], [5.955, 1.261, 10.4], [2.473, 7.559, 10.682], [1.927, 4.914, 10.844], [5.969, 4.89, 10.895], [3.93, 3.236, 11.063], [7.928, 3.206, 11.113], [0.062, 9.431, 11.385], [4.043, 9.514, 11.513], [6.039, 8.947, 13.154], [1.957, 8.993, 13.289], [5.977, 1.416, 13.278], [1.966, 1.414, 13.274], [1.993, 5.146, 13.371], [5.961, 5.092, 13.409], [3.982, 10.914, 13.56], [7.97, 10.951, 13.726], [3.999, 7.051, 13.689], [3.962, 3.228, 13.755], [7.984, 7.01, 13.742], [7.986, 3.249, 13.788], [5.981, 10.944, 15.559], [6.0, 7.102, 15.597], [2.003, 10.95, 15.57], [1.995, 7.111, 15.578], [1.98, 3.267, 15.59], [5.995, 3.253, 15.602], [4.013, 9.038, 16.234], [7.995, 9.031, 16.245], [7.99, 1.366, 16.323], [7.995, 5.194, 16.323], [3.989, 5.197, 16.309], [3.984, 1.386, 16.328], [5.99, 1.363, 18.471], [5.995, 8.997, 18.433], [5.989, 5.184, 18.461], [1.987, 1.365, 18.47], [1.995, 9.006, 18.425], [1.993, 5.186, 18.459], [3.99, 3.269, 18.49], [4.0, 10.905, 18.468], [3.994, 7.095, 18.452], [7.991, 3.276, 18.497], [7.988, 10.915, 18.477], [7.992, 7.098, 18.46], [5.99, 3.273, 20.652], [5.992, 10.886, 20.646], [5.992, 7.084, 20.631], [1.991, 3.271, 20.654], [1.992, 10.886, 20.639], [1.993, 7.087, 20.629], [3.99, 1.369, 21.302], [3.992, 8.983, 21.302], [3.992, 5.181, 21.299], [7.994, 1.368, 21.302], [7.994, 8.984, 21.299], [7.994, 5.181, 21.299], [5.994, 1.36, 23.094], [5.993, 8.975, 23.094], [5.993, 5.164, 23.092], [1.99, 1.358, 23.1], [1.989, 8.975, 23.102], [1.99, 5.166, 23.092], [3.994, 10.889, 23.742], [3.995, 7.066, 23.751], [3.993, 3.262, 23.761], [7.991, 10.891, 23.744], [7.991, 7.066, 23.753], [7.992, 3.262, 23.763], [5.992, 10.895, 25.911], [5.992, 7.073, 25.918], [5.993, 3.23, 25.955], [1.991, 10.89, 25.91], [1.99, 7.085, 25.912], [1.989, 3.229, 25.942], [3.99, 1.354, 25.946], [3.994, 8.986, 25.912], [3.991, 5.154, 25.951], [7.994, 1.353, 25.948], [7.99, 8.987, 25.913], [7.992, 5.154, 25.952]]}}, {"contact_face": "(021)", "contact_strains_percent": [-0.0, -5.8], "area_angstrom2": 91.5, "formula": "Ga24Ge47In23P51Zr32", "electron_barrier_eV": 0.64, "hole_barrier_eV": 1.09, "interface_energy_J_per_m2": 0.43, "rough_electron_barriers_at_the_semiconductors_upper_and_lower_faces_from_the_field_in_its_middle_eV": [0.56, 0.72], "k_mesh": [4, 4, 1], "largest_force_eV_per_angstrom": 0.073, "relaxation_settled": true, "thickest_mixed_layer_angstrom": 1.8, "contact_atoms": 79, "contact_atoms_over_3.6_angstrom_from_the_semiconductors": 46, "structure_from_the_learned_potential": {"lattice_angstrom": [[8.004, 5.714, 0.0], [-8.004, 5.714, 0.0], [2.37, 3.673, 39.461]], "species": ["Ge", "Ge", "Ge", "Ge", "Ge", "Ge", "Ge", "Ge", "Ge", "Ge", "Ge", "In", "Zr", "Zr", "Zr", "Zr", "Zr", "Zr", "P", "P", "P", "P", "P", "P", "P", "P", "Ga", "Ga", "Ga", "Ga", "In", "In", "In", "In", "P", "P", "P", "P", "Ga", "P", "Ga", "P", "Ga", "P", "Ga", "P", "P", "In", "P", "In", "P", "In", "P", "In", "Ga", "P", "Ga", "P", "Ga", "P", "Ga", "P", "P", "In", "P", "In", "P", "In", "P", "In", "Ga", "P", "Ga", "P", "Ga", "P", "Ga", "P", "P", "In", "P", "In", "P", "In", "P", "In", "Ga", "P", "Ga", "P", "Ga", "P", "Ga", "P", "P", "P", "In", "In", "In", "P", "P", "In", "Ga", "Ga", "Ga", "P", "In", "Ga", "Zr", "P", "Zr", "In", "P", "P", "P", "P", "P", "Zr", "Zr", "Zr", "Zr", "Zr", "Zr", "Ge", "Ge", "Ge", "Ge", "Ge", "Ge", "Ge", "Ge", "Ge", "Ge", "Ge", "Ge", "Zr", "Zr", "Zr", "Zr", "Zr", "Zr", "Ge", "Ge", "Ge", "Ge", "Ge", "Ge", "Ge", "Ge", "Ge", "Ge", "Ge", "Ge", "Zr", "Zr", "Zr", "Zr", "Zr", "Zr", "Ge", "Ge", "Ge", "Ge", "Ge", "Ge", "Ge", "Ge", "Ge", "Ge", "Ge", "Ge", "Zr", "Zr", "Zr", "Zr", "Zr", "Zr"], "cartesian_positions_angstrom": [[-5.333, 7.007, -15.347], [2.782, 8.959, -15.154], [2.774, 5.101, -15.156], [-2.038, 3.228, -14.737], [5.928, 5.084, -14.754], [-2.154, 7.04, -14.628], [0.33, 10.771, -14.023], [0.406, 3.277, -13.983], [0.196, 7.01, -13.746], [3.643, 6.973, -13.552], [-4.473, 5.229, -13.438], [3.565, 2.982, -13.353], [-1.731, 5.096, -12.732], [-1.646, 8.936, -12.697], [6.274, 7.099, -12.622], [-6.546, 6.953, -12.505], [1.804, 8.851, -12.52], [1.745, 5.222, -12.471], [4.452, 5.027, -11.97], [-3.757, 3.798, -11.654], [-0.05, 3.416, -11.618], [-0.004, 10.515, -11.597], [-2.045, 7.072, -10.456], [1.929, 7.09, -10.294], [-5.897, 6.987, -9.968], [5.992, 7.12, -9.938], [-3.965, 5.595, -9.988], [-0.071, 5.776, -9.966], [4.005, 5.846, -9.798], [0.006, 11.63, -9.536], [-2.032, 8.454, -8.15], [2.025, 8.518, -8.07], [2.021, 2.872, -8.021], [-1.977, 2.928, -7.959], [0.023, 4.455, -8.011], [-3.992, 4.395, -7.954], [4.017, 4.382, -7.971], [-0.017, 9.996, -7.892], [-4.002, 5.714, -6.003], [2.001, 7.021, -6.003], [8.004, 5.714, -6.003], [-2.001, 7.021, -6.003], [0.0, 5.714, -6.003], [6.003, 7.021, -6.003], [4.002, 5.714, -6.003], [-6.003, 7.021, -6.003], [-4.002, 4.406, -4.002], [2.001, 8.57, -4.002], [0.0, 10.119, -4.002], [-2.001, 8.57, -4.002], [0.0, 4.406, -4.002], [-2.001, 2.857, -4.002], [4.002, 4.406, -4.002], [2.001, 2.857, -4.002], [-4.002, 5.714, -2.001], [2.001, 7.021, -2.001], [8.004, 5.714, -2.001], [-2.001, 7.021, -2.001], [0.0, 5.714, -2.001], [6.003, 7.021, -2.001], [4.002, 5.714, -2.001], [-6.003, 7.021, -2.001], [-4.002, 4.406, 0.0], [2.001, 8.57, 0.0], [0.0, 10.119, 0.0], [-2.001, 8.57, 0.0], [0.0, 4.406, 0.0], [-2.001, 2.857, 0.0], [4.002, 4.406, 0.0], [2.001, 2.857, 0.0], [-4.002, 5.714, 2.001], [2.001, 7.021, 2.001], [8.004, 5.714, 2.001], [-2.001, 7.021, 2.001], [0.0, 5.714, 2.001], [6.003, 7.021, 2.001], [4.002, 5.714, 2.001], [-6.003, 7.021, 2.001], [-4.002, 4.406, 4.002], [2.001, 8.57, 4.002], [0.0, 10.119, 4.002], [-2.001, 8.57, 4.002], [0.0, 4.406, 4.002], [-2.001, 2.857, 4.002], [4.002, 4.406, 4.002], [2.001, 2.857, 4.002], [-4.002, 5.714, 6.003], [2.001, 7.021, 6.003], [8.004, 5.714, 6.003], [-2.001, 7.021, 6.003], [0.0, 5.714, 6.003], [6.003, 7.021, 6.003], [4.002, 5.714, 6.003], [-6.003, 7.021, 6.003], [-0.065, 4.447, 7.942], [4.013, 4.45, 7.963], [-1.974, 8.678, 7.96], [1.989, 8.429, 8.017], [1.968, 2.945, 7.962], [-4.142, 4.439, 8.104], [0.098, 10.211, 8.14], [-2.014, 2.8, 8.047], [-1.888, 6.966, 9.924], [4.104, 5.995, 9.8], [-5.995, 5.262, 9.889], [1.847, 6.818, 10.075], [-1.165, 1.26, 10.3], [-2.94, 4.613, 10.248], [0.134, 8.804, 10.563], [1.525, 1.982, 10.299], [-0.047, 4.964, 10.544], [-4.137, 7.064, 11.318], [3.94, 4.952, 11.985], [-4.016, 3.074, 12.032], [-0.657, 10.731, 12.126], [-0.782, 6.877, 12.204], [-0.7, 3.123, 12.322], [2.09, 6.883, 12.767], [2.011, 3.159, 12.871], [-5.913, 4.833, 12.869], [5.567, 6.89, 13.191], [-2.438, 4.927, 13.243], [-2.409, 8.861, 13.126], [0.252, 4.988, 13.972], [0.262, 8.792, 13.93], [0.296, 1.154, 13.9], [-4.52, 6.879, 14.115], [3.346, 5.002, 14.411], [3.386, 8.735, 14.423], [-2.268, 6.904, 15.199], [-2.216, 3.061, 15.255], [5.761, 4.976, 15.212], [-6.958, 4.964, 15.577], [1.032, 3.072, 15.601], [1.03, 6.901, 15.58], [3.725, 3.042, 16.319], [-4.273, 5.001, 16.334], [3.73, 6.867, 16.398], [-0.829, 8.779, 16.612], [-0.825, 4.996, 16.63], [-0.823, 1.15, 16.598], [1.863, 8.793, 17.37], [1.86, 4.96, 17.378], [-6.142, 6.879, 17.348], [-2.912, 3.086, 17.775], [5.093, 4.948, 17.768], [-2.908, 6.88, 17.773], [-0.571, 3.066, 18.648], [-0.575, 10.684, 18.639], [-0.567, 6.885, 18.657], [2.66, 3.06, 19.061], [-5.337, 4.978, 19.052], [2.654, 6.879, 19.077], [-2.661, 8.772, 19.806], [-2.644, 4.981, 19.801], [5.345, 6.881, 19.786], [0.793, 8.796, 20.071], [0.791, 4.968, 20.083], [0.794, 1.152, 20.062], [3.483, 8.814, 20.812], [3.476, 4.975, 20.811], [-4.524, 6.846, 20.82], [-1.278, 3.069, 21.198], [6.716, 4.965, 21.192], [-1.279, 6.891, 21.213], [1.036, 3.038, 22.134], [1.007, 10.681, 22.134], [1.035, 6.912, 22.12], [-3.73, 8.75, 22.515], [-3.68, 4.957, 22.544], [4.271, 6.89, 22.484], [-1.023, 8.8, 23.262], [-0.991, 4.984, 23.222], [-1.029, 1.15, 23.192], [2.423, 8.825, 23.514], [2.375, 4.989, 23.49], [-5.582, 6.81, 23.519]]}, "structure_relaxed_in_r2scan": {"lattice_angstrom": [[8.004, 5.714, 0.0], [-8.004, 5.714, 0.0], [2.374, 3.688, 39.432]], "species": ["Ge", "Ge", "Ge", "Ge", "Ge", "Ge", "Ge", "Ge", "Ge", "Ge", "Ge", "In", "Zr", "Zr", "Zr", "Zr", "Zr", "Zr", "P", "P", "P", "P", "P", "P", "P", "P", "Ga", "Ga", "Ga", "Ga", "In", "In", "In", "In", "P", "P", "P", "P", "Ga", "P", "Ga", "P", "Ga", "P", "Ga", "P", "P", "In", "P", "In", "P", "In", "P", "In", "Ga", "P", "Ga", "P", "Ga", "P", "Ga", "P", "P", "In", "P", "In", "P", "In", "P", "In", "Ga", "P", "Ga", "P", "Ga", "P", "Ga", "P", "P", "In", "P", "In", "P", "In", "P", "In", "Ga", "P", "Ga", "P", "Ga", "P", "Ga", "P", "P", "P", "In", "In", "In", "P", "P", "In", "Ga", "Ga", "Ga", "P", "In", "Ga", "Zr", "P", "Zr", "In", "P", "P", "P", "P", "P", "Zr", "Zr", "Zr", "Zr", "Zr", "Zr", "Ge", "Ge", "Ge", "Ge", "Ge", "Ge", "Ge", "Ge", "Ge", "Ge", "Ge", "Ge", "Zr", "Zr", "Zr", "Zr", "Zr", "Zr", "Ge", "Ge", "Ge", "Ge", "Ge", "Ge", "Ge", "Ge", "Ge", "Ge", "Ge", "Ge", "Zr", "Zr", "Zr", "Zr", "Zr", "Zr", "Ge", "Ge", "Ge", "Ge", "Ge", "Ge", "Ge", "Ge", "Ge", "Ge", "Ge", "Ge", "Zr", "Zr", "Zr", "Zr", "Zr", "Zr"], "cartesian_positions_angstrom": [[-5.317, 6.976, -15.304], [2.773, 8.896, -15.145], [2.758, 5.079, -15.145], [-2.076, 3.161, -14.7], [5.912, 5.048, -14.745], [-2.113, 7.004, -14.655], [0.322, 10.761, -14.036], [0.367, 3.219, -13.959], [0.191, 6.972, -13.69], [3.62, 6.938, -13.522], [-4.474, 5.183, -13.446], [3.582, 2.959, -13.306], [-1.72, 5.027, -12.716], [-1.626, 8.906, -12.694], [6.278, 6.995, -12.63], [-6.535, 6.931, -12.545], [1.8, 8.87, -12.538], [1.74, 5.143, -12.476], [4.472, 4.993, -11.94], [-3.76, 3.831, -11.59], [-0.081, 3.315, -11.597], [0.009, 10.529, -11.596], [-2.043, 7.126, -10.416], [1.938, 7.104, -10.311], [-5.913, 6.953, -9.973], [5.987, 7.112, -9.933], [-3.948, 5.62, -9.952], [-0.079, 5.806, -10.022], [3.992, 5.845, -9.791], [-0.014, 11.614, -9.516], [-2.039, 8.467, -8.143], [2.016, 8.51, -8.083], [2.006, 2.861, -8.046], [-1.966, 2.933, -7.962], [0.025, 4.472, -8.03], [-3.994, 4.382, -7.935], [3.999, 4.382, -7.958], [-0.023, 9.984, -7.861], [-4.002, 5.714, -6.003], [2.001, 7.021, -6.003], [8.004, 5.714, -6.003], [-2.001, 7.021, -6.003], [0.0, 5.714, -6.003], [6.003, 7.021, -6.003], [4.002, 5.714, -6.003], [-6.003, 7.021, -6.003], [-4.002, 4.406, -4.002], [2.001, 8.57, -4.002], [0.0, 10.119, -4.002], [-2.001, 8.57, -4.002], [0.0, 4.406, -4.002], [-2.001, 2.857, -4.002], [4.002, 4.406, -4.002], [2.001, 2.857, -4.002], [-4.002, 5.714, -2.001], [2.001, 7.021, -2.001], [8.004, 5.714, -2.001], [-2.001, 7.021, -2.001], [0.0, 5.714, -2.001], [6.003, 7.021, -2.001], [4.002, 5.714, -2.001], [-6.003, 7.021, -2.001], [-4.002, 4.406, 0.0], [2.001, 8.57, 0.0], [0.0, 10.119, 0.0], [-2.001, 8.57, 0.0], [0.0, 4.406, 0.0], [-2.001, 2.857, 0.0], [4.002, 4.406, 0.0], [2.001, 2.857, 0.0], [-4.002, 5.714, 2.001], [2.001, 7.021, 2.001], [8.004, 5.714, 2.001], [-2.001, 7.021, 2.001], [0.0, 5.714, 2.001], [6.003, 7.021, 2.001], [4.002, 5.714, 2.001], [-6.003, 7.021, 2.001], [-4.002, 4.406, 4.002], [2.001, 8.57, 4.002], [0.0, 10.119, 4.002], [-2.001, 8.57, 4.002], [0.0, 4.406, 4.002], [-2.001, 2.857, 4.002], [4.002, 4.406, 4.002], [2.001, 2.857, 4.002], [-4.002, 5.714, 6.003], [2.001, 7.021, 6.003], [8.004, 5.714, 6.003], [-2.001, 7.021, 6.003], [0.0, 5.714, 6.003], [6.003, 7.021, 6.003], [4.002, 5.714, 6.003], [-6.003, 7.021, 6.003], [0.046, 4.498, 7.927], [4.083, 4.405, 7.934], [-1.861, 8.654, 8.028], [2.068, 8.45, 8.085], [2.032, 2.952, 7.922], [-3.97, 4.336, 8.008], [0.194, 10.233, 8.174], [-1.868, 2.912, 7.885], [-1.99, 7.029, 10.082], [3.992, 5.855, 9.815], [-6.792, 5.583, 10.238], [1.784, 6.752, 10.094], [-1.716, 1.546, 10.33], [-2.968, 4.648, 10.165], [0.117, 8.703, 10.859], [1.465, 2.248, 10.312], [-0.09, 4.796, 10.562], [-4.303, 6.925, 11.291], [3.838, 4.85, 11.995], [-4.085, 3.031, 11.998], [-0.856, 10.805, 12.047], [-0.852, 6.76, 12.253], [-0.782, 3.053, 12.411], [2.06, 6.81, 12.843], [1.954, 3.088, 12.954], [-5.955, 4.817, 12.912], [5.436, 6.856, 13.232], [-2.512, 4.876, 13.232], [-2.476, 8.807, 13.106], [0.195, 4.933, 13.991], [0.199, 8.756, 13.908], [0.18, 1.095, 13.858], [-4.554, 6.848, 14.152], [3.316, 4.947, 14.426], [3.336, 8.709, 14.416], [-2.296, 6.855, 15.201], [-2.262, 3.029, 15.256], [5.745, 4.921, 15.198], [-7.025, 4.931, 15.569], [0.965, 3.007, 15.619], [0.974, 6.861, 15.569], [3.674, 3.015, 16.341], [-4.324, 4.96, 16.346], [3.679, 6.834, 16.396], [-0.883, 8.741, 16.601], [-0.883, 4.956, 16.642], [-0.881, 1.118, 16.596], [1.825, 8.764, 17.37], [1.812, 4.927, 17.382], [-6.184, 6.839, 17.356], [-2.956, 3.052, 17.784], [5.054, 4.924, 17.771], [-2.941, 6.844, 17.771], [-0.604, 3.031, 18.638], [-0.617, 10.647, 18.643], [-0.596, 6.855, 18.639], [2.625, 3.033, 19.053], [-5.377, 4.941, 19.051], [2.617, 6.842, 19.057], [-2.68, 8.748, 19.807], [-2.672, 4.95, 19.806], [5.324, 6.844, 19.791], [0.761, 8.761, 20.067], [0.752, 4.938, 20.075], [0.758, 1.126, 20.059], [3.465, 8.778, 20.825], [3.456, 4.955, 20.807], [-4.545, 6.828, 20.827], [-1.31, 3.045, 21.205], [6.68, 4.939, 21.208], [-1.306, 6.864, 21.219], [1.037, 3.01, 22.086], [1.004, 10.653, 22.104], [1.025, 6.882, 22.09], [-3.736, 8.722, 22.509], [-3.71, 4.933, 22.532], [4.26, 6.864, 22.486], [-1.017, 8.77, 23.242], [-1.0, 4.955, 23.215], [-1.032, 1.128, 23.189], [2.409, 8.798, 23.527], [2.359, 4.962, 23.464], [-5.598, 6.795, 23.521]]}}], "notes_on_the_results": {"notes": ["in cells 2 and 4 the two interfaces together are rich in the semiconductor's anions, as the search could choose among a face's endings and add atoms; a real contact with fewer to draw on could have another barrier", "in 1 of its 4 cells the two crystals have mixed, so the interface isn't abrupt: the barrier there is that of the mixed layer found, and not of the contact's own crystal and face, and the interface energy includes the heat of that reaction, as far as this thin cell and short search let it go", "the search could add or remove atoms at the chemical potentials given, as if from a reservoir, and the interface energy includes what that gained; had the two crystals been their only source, with pure elements left over or the alloy's proportions shifted, the same cells would give 1.27 J/m², or less if those elements reacted in turn"]}, "run_times": ["structure search with the learned potential PET-MAD, 6 runs (171 to 210 atoms): 954 to 1,146 s each on 16 vCPUs (AMD EPYC).", "r²SCAN relaxation in our DFT code, 2 runs (199 to 210 atoms): 300 to 304 s each on 60 vCPUs (AMD EPYC).", "r²SCAN single point in our DFT code (210 atoms): 403 s on 60 vCPUs (AMD EPYC).", "r²SCAN relaxation in our DFT code, 2 runs (171 to 177 atoms): 307 to 466 s each on 16 vCPUs (AMD EPYC).", "r²SCAN single point in our DFT code (171 atoms): 208 s on 16 vCPUs (Intel Xeon).", "r²SCAN single point in our DFT code, 2 runs (177 to 199 atoms): 143 to 261 s each on 60 vCPUs (Intel Xeon)."]}